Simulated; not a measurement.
{"formula": "KNa7Pb2O7", "space_group": "P2_1/c", "property": "band gap", "method": {"name": "HSE06, without phonons or spin–orbit coupling, but for the values that name the coupling", "program": "dft", "known_error": "In our tests on 150 semiconductors to which it gave 1 to 4 eV, HSE06 missed the measured gap by 0.3 eV on average, and was up to about 1 eV too narrow in ionic ones."}, "notes": ["The change that spin–orbit coupling makes to the gap is from HSE06 made self-consistent with it.", "Coordinates of k are in the reciprocal axes of the conventional cell."], "values": {"band_gap_eV": 1.76, "gap_type": "direct", "valence_top_at": "Γ", "conduction_bottom_at": "Γ", "least_direct_gap_eV": 1.76, "band_gap_with_spin_orbit_eV": 1.75, "least_direct_gap_with_spin_orbit_eV": 1.75}, "structure": {"cell": {"a": 17.522, "b": 5.929, "c": 10.601, "beta": 90.34}, "sites": [["K", "4e", 0.0362, 0.0178, 0.3605], ["Na", "4e", 0.0793, 0.0586, 0.0703], ["Na", "4e", 0.2059, 0.0978, 0.4092], ["Na", "4e", 0.2461, 0.6432, 0.542], ["Na", "4e", 0.3055, 0.1799, 0.6672], ["Na", "4e", 0.3218, 0.7148, 0.7944], ["Na", "4e", 0.3641, 0.1662, 0.9209], ["Na", "4e", 0.4711, 0.1696, 0.1865], ["Pb", "4e", 0.1425, 0.5664, 0.2492], ["Pb", "4e", 0.4225, 0.686, 0.0593], ["O", "4e", 0.0469, 0.516, 0.3611], ["O", "4e", 0.1182, 0.0654, 0.5717], ["O", "4e", 0.1665, 0.5916, 0.7215], ["O", "4e", 0.2401, 0.0449, 0.8452], ["O", "4e", 0.3191, 0.5287, 0.9852], ["O", "4e", 0.3613, 0.5117, 0.6191], ["O", "4e", 0.4165, 0.5123, 0.242]], "relaxed_in": "r²SCAN", "starting_structure": "a calculated one from the Materials Project"}, "ground_state": {"method": "r²SCAN", "program": "dft", "energy_above_hull_meV_per_atom": 2, "band_gap_eV": 1.11, "band_gap_with_spin_orbit_eV": 1.1, "magnetic_order": "none"}, "notes_on_the_results": {"notes": ["The valence bands are as high at the zone-boundary point k = (0.5, 0, 0), to within 0.01 eV."]}, "run_times": {"this_property": ["HSE06 single point with band energies, 2 runs (68 atoms, 6 k-points): 32 s (bands at 1 k-point) and 55 s (bands at 6 k-points) on 32 vCPUs (AMD EPYC).", "HSE06+SOC single point with band energies (68 atoms, 6 k-points, bands at 1 k-point): 4.3 min on 32 vCPUs (AMD EPYC).", "Together these used 3.0 vCPU-hours."]}}